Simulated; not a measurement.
{"formula": "SrNiSn2", "space_group": "Pnma", "property": "plasma frequency and Fermi velocity", "method": {"name": "r²SCAN", "program": "The DFT code and BoltzTraP2 26.3.1", "known_error": "In our tests on 28 metals, its plasma frequencies missed the measured ones by 13% in the median and were mostly too high, most of all in the magnets Fe and FeSn, at 1.7 and 2.6 times the measured."}, "notes": ["BoltzTraP2 interpolated the bands from 625 irreducible k-points. The sums over the Fermi surface are at 300 K, without spin–orbit coupling. The plasma frequency is Drude's, unscreened. All electrons are taken to have one mean free path λ, which isn't calculated. Correlations that make electrons heavier are left out."], "structure": {"cell": {"a": 7.753, "b": 4.479, "c": 11.462}, "sites": [["Sr", "4c", 0.167, 0.25, 0.1287], ["Ni", "4c", 0.4958, 0.25, 0.8596], ["Sn", "4c", 0.1298, 0.25, 0.4354], ["Sn", "4c", 0.1615, 0.25, 0.8279]], "relaxed_in": "r²SCAN", "starting_structure": "a calculated one from the Alexandria database"}, "values": {"plasma_frequency_eV": 3.56, "rms_fermi_velocity_1e5_m_per_s": 5.57, "resistivity_times_mean_free_path_1e-16_ohm_m2": 22.6, "lowest_plasma_frequency_eV": 2.71, "highest_plasma_frequency_eV": 4.71, "resistivity_times_mean_free_path_along_best_axis_1e-16_ohm_m2": 13.1, "resistivity_times_mean_free_path_along_worst_axis_1e-16_ohm_m2": 40.3}, "ground_state": {"method": "r²SCAN", "program": "dft", "energy_above_hull_meV_per_atom": 33, "magnetic_order": "none"}, "notes_on_the_results": {"notes": ["The plasma frequency is 4.71 eV along b, 2.92 along a and 2.71 along c, with a root mean square of 3.56. On their own k-mesh, these sums have 0.39 states per eV and atom at the Fermi level.", "The resistivity times λ is 13.1 × 10⁻¹⁶ Ω m² along b, 31.7 along a and 40.3 along c, with a harmonic mean of 22.6.", "The remaining notes are on the crystal's structure and ground state.", "The crystal lies 33 meV per atom above another structure of this formula, one from the Materials Project in space group Cmcm."]}, "run_times": {"this_property": ["r²SCAN single point with band energies, 7 runs (16 atoms, 120 k-points): from 22 s (bands at 45 k-points) to 1.8 min (bands at 625 k-points) on 16 vCPUs (Intel Xeon), summing to 6.6 min.", "BoltzTraP2, band interpolation and Boltzmann transport, 4 runs (16 atoms, 10 bands): from 4 s (45 irreducible k-points) to 6 s (625 irreducible k-points) on 4 vCPUs (AMD EPYC), summing to 20 s.", "Together these used 1.8 vCPU-hours."]}}